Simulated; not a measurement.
{"formula": "Lu2Sn2O7", "space_group": "Fd-3m", "property": "point defect", "of": {"defect": "Sn vacancy"}, "method": {"name": "HSE06 supercell at one k-point, with the atoms held where r²SCAN left them after a search in PBEsol, and corrected for its size", "program": "VASP 6.6.1, with our DFT code for the band gap and the permittivities, and pydefect 0.10.1 for the correction", "known_error": "This sort of defect wasn't checked systematically, but donors' levels deeper than 0.1 eV were 0.3 eV from measured ones on average, and anion vacancies' 0.5 eV; it binds localised holes less deeply than our study in r²SCAN, by up to 2 eV in the widest gaps."}, "notes": ["Only the nearest neighbours are listed, so longer bonds may be left out.", "The remaining notes are on the crystal's structure and ground state.", "The gap in r²SCAN is typically 20 to 30% too narrow, by our tests."], "caution": "Some of these results are doubtful; see the notes after them.", "values": {"host_band_gap_eV": 4.42, "stable_charges": null, "transition_levels": [{"charges": "+4/+3", "above_valence_band_eV": 0.21, "below_conduction_band_eV": 4.21}, {"charges": "+3/0", "above_valence_band_eV": null, "below_conduction_band_eV": null}, {"charges": "0/-1", "above_valence_band_eV": 2.09, "below_conduction_band_eV": 2.32}, {"charges": "-1/-2", "above_valence_band_eV": null, "below_conduction_band_eV": null}, {"charges": "-2/-4", "above_valence_band_eV": null, "below_conduction_band_eV": null}]}, "structure": {"origin_choice": 2, "cell": {"a": 10.3}, "sites": [["Lu", "16c", 0, 0, 0], ["Sn", "16d", 0.5, 0.5, 0.5], ["O", "8a", 0.125, 0.125, 0.125], ["O", "48f", 0.4098, 0.125, 0.125]], "relaxed_in": "r²SCAN", "starting_structure": "a calculated one from the Materials Project"}, "ground_state": {"method": "r²SCAN", "program": "our DFT code", "energy_above_hull_meV_per_atom": 0, "magnetic_order": "none"}, "notes_on_the_results": {"notes": ["Charges from +4 to −4 were calculated, in a supercell of 88 atoms whose images lie 10.3 Å apart. There, at one mean-value k-point, away from Γ, VASP relaxed 64 defect structures with PBEsol, and then, with r²SCAN, the best at each charge that the defect held. A relaxation stops, often at its first step in the second functional, once it is predicted to gain under 4 meV more in the first or 8 meV in the second, and that gain is counted. One that runs out of steps may have up to 50 meV left. The size correction (after Kumagai and Oba) uses a static permittivity of 21.", "VASP then ran HSE06 on ten of the defect's structures and on the perfect cell, with the atoms held. Those are the states that were stable in r²SCAN or might become so, and the hybrid hasn't tested any other charge. The valence-band top is the perfect cell's highest level, moved by r²SCAN's step from its k-point to the true top, and the gap of 4.4 eV is HSE06's by our DFT code. These values leave out spin–orbit coupling, which narrows the ground state's gap by 0.02 eV.", "The study in r²SCAN has these doubts. The closed shell at a charge of +2 came out unstable beside a stable open one, from whose structure it wasn't started. So a lower form or spin of it may have been missed, and its energy and levels aren't settled. The closed shell at a charge of −2 came out unstable beside a stable open one, from whose structure it wasn't started. So a lower form or spin of it may have been missed, and its energy and levels aren't settled. That charge may be the lowest in mid-gap, so the energy there isn't settled. With the Fermi level at the conduction-band bottom, Lu on Sn's site and a distant vacancy of Lu together cost 2.0 eV less, so there this vacancy may turn into such a pair. By this method a hole also traps itself in the perfect crystal, by 0.39 eV, so no more than the rest of its depth binds it to the defect. The hybrid ran only on its structures, so a level beside a charge of +2 and −2 isn't settled here either.", "As the Fermi level rises through the gap, the defect's charge seems to go from +4 to +3, then 0, then −1, then −2, then −4. (+4/+3) lies 0.21 eV above the valence-band top and 4.21 eV below the conduction-band bottom. (+3/0) isn't settled, and came out 1.40 eV above the valence-band top and 3.02 eV below the conduction-band bottom. It takes more than one electron at once (negative U), and there the charge +2 lies 0.18 eV higher and +1 lies 0.31 eV higher. (0/−1) lies 2.09 eV above the valence-band top and 2.32 eV below the conduction-band bottom. (−1/−2) isn't settled, and came out 2.10 eV above the valence-band top and 2.32 eV below the conduction-band bottom. (−2/−4) isn't settled, and came out 2.29 eV above the valence-band top and 2.13 eV below the conduction-band bottom. It takes more than one electron at once (negative U), and there the charge −3 lies 0.22 eV higher.", "Counting from the valence-band top, the study from r²SCAN's energies, in the same gap, has (+4/+3) at 0.57 eV; (+3/+1) at 1.31 eV; (+1/0) at 1.35 eV; (0/−1) at 1.93 eV; (−1/−3) unsettled at 2.03 eV; (−3/−4) at 2.43 eV. That study's energy at a charge of −3 isn't plain r²SCAN's, whose self-interaction tends to spread a carrier. The trapped hole's energy is taken from its orbital, as calculated in the same structure without that carrier. Not all of that study's levels are settled.", "At a charge of −4, its 6 nearest O (at first 2.04 Å away) move about 0.2 Å outwards. At a charge of −2, its 6 nearest O (at first 2.04 Å away) move by up to 0.6 Å outwards and 0.2 Å inwards, and two O have formed a bond of 1.47 Å. At a charge of −1, with one unpaired electron and 91% of the atoms' spin on two O, one O atom nearby moves 1.0 Å, and then has 1 O at 1.36 Å, while one other O atom moves 0.8 Å. At a charge of 0, one O atom nearby moves 1.7 Å towards the site, and then has 2 O at 1.45 Å. At a charge of +3, with one unpaired electron and 92% of the atoms' spin on two O, one O atom nearby moves 1.8 Å, into the empty site, and then has 2 O at 1.45 Å, while one other O atom moves 1.3 Å, and 5 atoms have between them formed 3 O–O bonds of 1.34 to 1.46 Å.", "At a charge of −1, HSE06 leaves a force of 2.4 eV/Å, net of any in the perfect cell, on an atom, so that state might gain up to some tenths of an eV by relaxing. With self-interaction taken out, the study in r²SCAN traps a hole 2.43 eV from the valence-band top, at a charge of −3. Methods can differ by half an eV or more on such a carrier, even on one structure.", "At a charge of −2 or above, the vacancy's holes can bond the anions around it in many ways. So further starting structures brought those anions together, or moved one towards the empty site. The most promising new structures, if any, were also relaxed in r²SCAN, and count where it finds them clearly lower. A still lower one isn't ruled out. That near the valence-band top, and at so high a charge, (+4/+3) may not lie in the gap at all, given the error of the correction for the cell's size.", "HSE06 often makes so wide a gap too narrow, by a few tenths of an eV or, in the widest, by over 2 eV, so levels may lie further from one edge or both than is given, and one just inside the true gap may be missed."]}, "run_times": {"this_property": ["Our DFT code, r²SCAN single point (22 atoms, 4×4×4 k-mesh): 11 s on 4 vCPUs (AMD EPYC).", "Our DFT code, HSE06 single point (22 atoms, 3×3×3 k-mesh): 21 s on 16 vCPUs (AMD EPYC).", "Our DFT code, r²SCAN single point with band energies (22 atoms, 4×4×4 k-mesh, bands at 4 k-points): 11 s on 4 vCPUs (AMD EPYC).", "Our DFT code, r²SCAN DFPT Γ-point phonons, permittivity and Born charges with their ground state (22 atoms, 4×4×4 k-mesh, further k-points of its own for the field's response): 65 s on 16 vCPUs (AMD EPYC).", "pydefect, finite-size charge corrections, 81 runs: 2 to 6 s each on 4 vCPUs, summing to 3.7 min.", "Its runs, timed or not, include those on the perfect crystal, and the semilocal search for the defect's structures."]}}